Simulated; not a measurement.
{"formula": "Ta5NiRu6", "space_group": "Immm", "property": "plasma frequency and Fermi velocity", "method": {"name": "r²SCAN", "program": "The DFT code and BoltzTraP2 26.3.1", "known_error": "In our tests on 28 metals, its plasma frequencies missed the measured ones by 13% in the median and were mostly too high, most of all in the magnets Fe and FeSn, at 1.7 and 2.6 times the measured."}, "notes": ["BoltzTraP2 interpolated the bands from 9786 irreducible k-points. The sums over the Fermi surface are at 300 K, without spin–orbit coupling. The plasma frequency is Drude's, unscreened. All electrons are taken to have one mean free path λ, which isn't calculated. Correlations that make electrons heavier are left out."], "values": {"plasma_frequency_eV": 2.67, "rms_fermi_velocity_1e5_m_per_s": 2.8, "resistivity_times_mean_free_path_1e-16_ohm_m2": 21.1, "lowest_plasma_frequency_eV": 2.19, "highest_plasma_frequency_eV": 3.34, "resistivity_times_mean_free_path_along_best_axis_1e-16_ohm_m2": 12.3, "resistivity_times_mean_free_path_along_worst_axis_1e-16_ohm_m2": 35.5}, "structure": {"cell": {"a": 4.295, "b": 6.611, "c": 12.853}, "sites": [["Ta", "2a", 0, 0, 0], ["Ta", "4i", 0, 0, 0.3546], ["Ta", "4j", 0.5, 0, 0.176], ["Ni", "2d", 0.5, 0, 0.5], ["Ru", "4h", 0, 0.2709, 0.5], ["Ru", "8l", 0, 0.2386, 0.1678]], "relaxed_in": "r²SCAN", "starting_structure": "a calculated one from the Alexandria database"}, "ground_state": {"method": "r²SCAN", "program": "dft", "energy_above_hull_meV_per_atom": 45, "magnetic_order": "none"}, "notes_on_the_results": {"notes": ["The plasma frequency is 3.34 eV along b, 2.31 along a and 2.19 along c, with a root mean square of 2.67. On their own k-mesh, these sums have 0.53 states per eV and atom at the Fermi level.", "The resistivity times λ is 12.3 × 10⁻¹⁶ Ω m² along b, 30.6 along a and 35.5 along c, with a harmonic mean of 21.1."]}, "run_times": {"this_property": ["r²SCAN single point with band energies, 24 runs (12 atoms, 243 k-points): from 9 s (bands at 192 k-points) to 37 s (bands at 979 k-points) on 16 vCPUs (AMD EPYC), summing to 9.8 min.", "BoltzTraP2, band interpolation and Boltzmann transport, 4 runs (12 atoms, 9 bands): from 4 s (77 irreducible k-points) to 16 s (1,268 irreducible k-points) on 4 vCPUs (Intel Xeon), summing to 33 s.", "BoltzTraP2, band interpolation and Boltzmann transport, 2 runs (12 atoms, 9 bands): 42 s (3,306 irreducible k-points) and 4.7 min (9,786 irreducible k-points) on 32 vCPUs (AMD EPYC).", "Together these used 5.5 vCPU-hours."]}}